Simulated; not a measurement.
{"formula": "TaRuIrZn", "space_group": "F-43m", "property": "band gap", "method": {"name": "HSE06, without phonons or spin–orbit coupling, but for the values that name the coupling", "program": "dft", "known_error": "In our tests on 13 compounds of Ru, Rh or Os without moments, to which it gave under 2.3 eV, HSE06's gap was always wider than the measured one, by 0.35 eV on average."}, "notes": ["HSE06's band edges were sought on its k-mesh, at points where the ground state's bands lie at or near their edges, and where its own levels pointed to a narrower gap. So a place that symmetry doesn't fix is usually taken from those bands, and is only rough.", "The change that spin–orbit coupling makes to the gap is from HSE06 made self-consistent with it.", "Coordinates of k are in the reciprocal axes of the conventional cell."], "caution": "Some of these results are doubtful; see the notes after them.", "structure": {"cell": {"a": 6.162}, "sites": [["Ta", "4a", 0, 0, 0], ["Ru", "4c", 0.25, 0.25, 0.25], ["Ir", "4d", 0.75, 0.75, 0.75], ["Zn", "4b", 0.5, 0.5, 0.5]], "relaxed_in": "r²SCAN", "starting_structure": "a calculated one from the Open Quantum Materials Database"}, "values": {"band_gap_eV": 0.17, "gap_type": "indirect", "valence_top_at": "Γ", "conduction_bottom_at": "near k = (0.8, 0, 0)", "least_direct_gap_eV": 0.22, "least_direct_gap_at": "Γ", "band_gap_with_spin_orbit_eV": 0.19, "least_direct_gap_with_spin_orbit_eV": 0.27}, "ground_state": {"method": "r²SCAN", "program": "dft", "energy_above_hull_meV_per_atom": 0, "band_gap_eV": 0.0, "band_gap_with_spin_orbit_eV": 0.0, "magnetic_order": "none"}, "notes_on_the_results": {"notes": ["In so narrow a gap the coupling may have inverted the bands, which this calculation doesn't check."]}, "run_times": {"this_property": ["HSE06 single point with band energies, 5 runs (4 atoms, 6×6×6 k-mesh): from 9 s (bands at 1 k-point) to 12 s (bands at 2 k-points) on 16 vCPUs (AMD EPYC), summing to 54 s.", "HSE06+SOC single point with band energies, 8 runs (4 atoms, 6×6×6 k-mesh): from 77 s (bands at 2 k-points) to 1.8 min (bands at 10 k-points) on 16 vCPUs (AMD EPYC), summing to 12 min.", "Together these used 3.5 vCPU-hours."]}}